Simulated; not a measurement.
{"formula": "GaCrO3", "space_group": "C2/c", "property": "lattice thermal conductivity", "of": {"temperature_K": 300}, "method": {"name": "the phonons' Boltzmann equation with three-phonon, four-phonon and isotope scattering but none by spins, and wave-like tunnelling between branches, on forces from r²SCAN+U", "program": "The DFT code, phono3py 4.13 and FourPhonon 1.3, with our own scripts for the force constants", "known_error": "In our test of r²SCAN near 300 K on 44 crystals that are bonded in three dimensions, it lay typically 13% above single crystals' measured values and 50% above polycrystals', and one in ten was off by a factor of 2. None of those was a metal or a magnet, or held hydrogen."}, "notes": ["The conductivity is a mean over directions, for the perfect lattice as it is at 0 K, whether or not that survives to this temperature.", "The force constants were fitted to the forces in 70 randomly displaced supercells, with Born charges found by perturbation theory with PBEsol+U, on the crystal as relaxed in that, with a U of 2.8 eV on Cr.", "The forces are those of the antiferromagnetic state that was calculated, at 0 K. Heat that the spins carry is left out, and so is their scattering of phonons. That scattering would lower the lattice's part, above all where the spins are disordered. In our test at 300 K, MnF₂, MnO and MnTe, and NiO and Fe₂O₃ with a U, came out at 0.7 to 1.4 times their measured conductivities, but Cr₂O₃ at 3.4 times.", "The strongest bonds set the cubic forces' share, which says little of a loosely held atom.", "The carriers' medians are weighted by the heat that each mode carries, and that of the free path needn't be the product of the other two. These medians follow whichever modes still carry the heat, so more scattering can raise them.", "Branches are counted from the lowest at each wavevector.", "The phonons' mesh has 350 wavevectors, and a listed mode's share of the heat is that of all its equivalent wavevectors together. The modes nearest Γ also stand for the longer waves that the mesh misses, so their shares, and those of the lowest frequencies, depend on the mesh.", "Tunnelling between branches is in the conductivity, and is left out of the shares of the heat and of the medians.", "The grains' walls are taken to scatter every phonon. The values by axis within one grain include tunnelling.", "The crystal is taken as perfectly ordered, and any mixing of its elements on one kind of site, as in a solid solution, would usually lower the conductivity, and greatly if their masses differ widely.", "An element's sites are numbered in the order in which the structure lists them.", "The heat capacity and the diffusivity too are the vibrations' alone.", "Wavevectors q are in the reciprocal axes of the conventional cell.", "The remaining notes are on the crystal's structure and ground state.", "In our tests on oxides, the gap in r²SCAN with a U missed measured ones by 0.5 eV on average, and was about as often too wide as too narrow.", "r²SCAN+U can choose the wrong magnetic order, or give one to a crystal that really has none."], "values": {"conductivity_W_per_m_K": 29, "conductivity_by_axis_W_per_m_K": {"a": 22, "b": 28, "c": 37}, "isotopically_pure_conductivity_W_per_m_K": 30, "conductivity_in_100_nm_grains_W_per_m_K": 12, "conductivity_by_axis_within_one_100_nm_grain_W_per_m_K": {"a": 8.3, "b": 11, "c": 16}, "frequency_below_which_heat_is_carried_in_100_nm_grains_cm-1": {"50%": 110, "90%": 274}, "percent_of_heat_by_the_lowest_three_branches_in_100_nm_grains": 59, "lattice_thermal_diffusivity_mm2_per_s": 10, "isochoric_heat_capacity_MJ_per_m3_K": 2.81, "heat_carriers": {"median_free_path_nm": 190, "median_speed_km_per_s": 3.8, "median_lifetime_ps": 45, "percent_of_heat_capacity_that_carries_half_the_heat": 0.6}, "frequency_below_which_heat_is_carried_cm-1": {"50%": 75, "90%": 192}, "percent_of_heat_by_frequency_cm-1": {"0 to 50": 22, "50 to 100": 50, "100 to 150": 13, "150 to 200": 6, "200 to 250": 4, "250 to 300": 2, "over 300": 3}, "percent_of_heat_by_branch": {"1": 25, "2": 35, "3": 21, "4": 2, "5": 2, "6": 2, "7 to 60": 13}, "modes_that_carry_the_most_heat": [{"branch": 2, "at": "q = (0, 1/5, 0)", "equivalent_wavevectors": 2, "frequency_cm-1": 34, "speed_km_per_s": 4.5, "lifetime_ps": 230, "percent_of_heat": 3.1}, {"branch": 2, "at": "q = (0, 0, 1/7)", "equivalent_wavevectors": 2, "frequency_cm-1": 42, "speed_km_per_s": 4.4, "lifetime_ps": 190, "percent_of_heat": 3.1}, {"branch": 2, "at": "q = (0, 1/5, 1/7)", "equivalent_wavevectors": 4, "frequency_cm-1": 51, "speed_km_per_s": 4.2, "lifetime_ps": 120, "percent_of_heat": 2.8}, {"branch": 3, "at": "q = (1/5, 0, 0)", "equivalent_wavevectors": 2, "frequency_cm-1": 51, "speed_km_per_s": 7.0, "lifetime_ps": 93, "percent_of_heat": 2.8}, {"branch": 3, "at": "q = (0, 1/5, 0)", "equivalent_wavevectors": 2, "frequency_cm-1": 58, "speed_km_per_s": 7.3, "lifetime_ps": 77, "percent_of_heat": 2.8}, {"branch": 3, "at": "q = (1/5, 1/5, 0)", "equivalent_wavevectors": 4, "frequency_cm-1": 76, "speed_km_per_s": 6.8, "lifetime_ps": 46, "percent_of_heat": 2.4}, {"branch": 2, "at": "q = (1/5, 0, 0)", "equivalent_wavevectors": 2, "frequency_cm-1": 26, "speed_km_per_s": 3.5, "lifetime_ps": 310, "percent_of_heat": 2.3}, {"branch": 2, "at": "q = (1/5, 1/5, 0)", "equivalent_wavevectors": 4, "frequency_cm-1": 42, "speed_km_per_s": 4.0, "lifetime_ps": 110, "percent_of_heat": 2.1}], "heat_capacity_weighted_anharmonic_linewidth_percent_of_frequency": 0.56, "cubic_forces_at_classical_thermal_displacements_percent_of_harmonic": 15, "four_phonon_percent_of_heat_carrying_phonons_scattering": 3, "tunnelling_percent_of_conductivity": 1}, "structure": {"cell": {"a": 9.476, "b": 8.717, "c": 5.172, "beta": 99.17}, "sites": [["Ga", "8f", 0.1884, 0.0956, 0.3023], ["Cr", "4e", 0, 0.4114, 0.25], ["Cr", "4e", 0, 0.765, 0.25], ["O", "8f", 0.1108, 0.4103, 0.6178], ["O", "8f", 0.1105, 0.2561, 0.1052], ["O", "8f", 0.1315, 0.0841, 0.6268]], "relaxed_in": "r²SCAN+U (U = 1 eV on Cr)", "starting_structure": "a calculated one from the Alexandria database"}, "ground_state": {"method": "r²SCAN+U", "program": "dft", "energy_above_hull_meV_per_atom": 1, "magnetic_order": "antiferromagnetic"}, "notes_on_the_results": {"notes": ["The conductivity would be 3% higher without four-phonon scattering, and unchanged in the relaxation-time approximation.", "Our own correction for the longest sound waves, which phono3py's mesh samples poorly, gives 18% of the conductivity.", "By the fitted force constants, the lowest optical mode at Γ is 114 cm⁻¹, with 67% of its kinetic energy on Ga, 17% on O and 16% on Cr (13% on Cr2); and the lowest mode of the waves that double the cell, at q = (1/2, 1/2, 0), is 82 cm⁻¹, with 47% of its kinetic energy on Ga, 31% on Cr (19% on Cr1 and 12% on Cr2) and 22% on O. A mode can be low because its atoms are heavy, so these shares needn't show which atom is held most loosely.", "A separate calculation of its harmonic spectrum, by frozen waves, found no imaginary mode at its own wavevectors."]}, "run_times": {"this_property": ["Drawing of randomly displaced supercells: 3 s on 4 vCPUs (Intel Xeon).", "r²SCAN+U single point, 14 runs (spin-polarised): from 4 s (80 atoms, 2×2×2 k-mesh) to 4 s (100 atoms, 8 k-points) on one H100 GPU, summing to 57 s.", "r²SCAN+U single point, 32 runs (spin-polarised): from 9 s (60 atoms, 6 k-points) to 2.5 min (100 atoms, 2×2×2 k-mesh) on 16 vCPUs, summing to 13 min.", "r²SCAN+U single point, 28 runs (spin-polarised): from 33 s (80 atoms, 4 k-points) to 4.0 min (100 atoms, 4 k-points) on 4 vCPUs, summing to 39 min.", "PBEsol+U single point (20 atoms, 48 k-points, spin-polarised): 15 s on 4 vCPUs (AMD EPYC 9R45).", "PBEsol+U single point (20 atoms, 196 k-points, spin-polarised): 14 s on 16 vCPUs (AMD EPYC 9R45).", "PBEsol+U relaxation (20 atoms, 48 k-points, spin-polarised, 5 steps): 39 s on 4 vCPUs (AMD EPYC).", "PBEsol+U single point with band energies, 2 runs (20 atoms, 196 k-points, spin-polarised): 66 s (bands at 79 k-points) and 1.8 min (bands at 34 k-points) on 4 vCPUs (Intel Xeon 6975P-C).", "PBEsol+U single point with band energies (20 atoms, 196 k-points, bands at 38 k-points, spin-polarised): 25 s on 16 vCPUs (AMD EPYC).", "PBEsol+U DFPT permittivity and Born charges with their ground state (20 atoms, 75 k-points, further k-points of its own for the field's response, spin-polarised): 6 s on one H100 GPU.", "phono3py and FourPhonon, phonon Boltzmann transport with three-phonon scattering and randomly sampled four-phonon processes, after a fit of force constants to given forces (20 atoms, 350 three-phonon q-points): 5.5 min on 16 vCPUs (AMD EPYC).", "Together these used 7.9 vCPU-hours and 63 s of an H100."]}}